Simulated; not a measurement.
{"formula": "Na2CrH5", "space_group": "Pnma", "property": "refractive index and optical absorption", "method": {"name": "r²SCAN by independent particles, moved to HSE06's gap, without excitons, local fields, phonons or spin–orbit coupling", "program": "dft", "known_error": "We have no test on magnets, and in our tests on 54 other crystals with direct gaps over 1.2 eV, it missed the refractive index measured below the gap by 3% on average."}, "notes": ["In a magnet one shift for all transitions is crude, and those within an ion's own shell, which colour many such crystals, are missing.", "HSE06 can open a false gap in a magnetic chalcogenide, pnictide or intermetallic compound of V, Cr, Fe, Co or Ni that is really a metal, or make a real gap far too wide: in one of our tests three times the measured one.", "The onsets share the error of HSE06's gap. In our tests on 44 magnetic insulators of 3d metals, HSE06 missed the measured gap, mostly an edge of absorption, by 0.7 eV on average, and was usually too wide.", "Coordinates of k are in the reciprocal axes of the conventional cell.", "The remaining notes are on the crystal's structure and ground state.", "r²SCAN can choose the wrong magnetic order, or give one to a crystal that really has none."], "caution": "The crystal's structure or ground state is in some doubt; see the notes after the results.", "structure": {"cell": {"a": 6.665, "b": 5.01, "c": 10.171}, "sites": [["Na", "4c", 0.01, 0.25, 0.2251], ["Na", "4c", 0.3516, 0.25, 0.9182], ["Cr", "4c", 0.3367, 0.25, 0.5559], ["H", "4a", 0, 0, 0], ["H", "4c", 0.2185, 0.25, 0.4028], ["H", "4c", 0.455, 0.25, 0.7029], ["H", "8d", 0.1795, 0.0108, 0.6096]], "relaxed_in": "r²SCAN", "starting_structure": "a calculated one from the Alexandria database"}, "values": {"refractive_index_at_long_wavelengths": 1.82, "electronic_permittivity": 3.3, "refractive_index_at_589_nm": 1.87, "refractive_index_at_589_nm_by_polarisation": {"along a": 1.87, "along b": 1.89, "along c": 1.84}, "birefringence_at_long_wavelengths": 0.036, "birefringence_at_589_nm": 0.044, "abbe_number": 23, "onset_of_direct_absorption_at_1_per_μm_eV": 4.86, "onset_above_band_gap_eV": 0.12, "onset_of_direct_absorption_at_10_per_μm_eV": 5.17, "direct_absorption_at_589_nm_per_μm": 0, "efficiency_of_an_ideal_solar_cell_0.5_μm_thick_by_direct_absorption_percent": 0.0}, "ground_state": {"method": "r²SCAN", "program": "dft", "energy_above_hull_meV_per_atom": 6, "magnetic_order": "antiferromagnetic"}, "notes_on_the_results": {"notes": ["Every transition is moved up by 1.39 eV, which makes the least direct gap 4.80 eV, as in HSE06. The band gap in HSE06 is 4.74 eV, and without phonons nothing is absorbed between the two.", "The transition across r²SCAN's least direct gap, at the zone-boundary point k = (0, 0.5, 0), is forbidden or nearly so: its Kane energy 2|p|²/m is under 0.01 eV. The first transition at that point whose mean Kane energy is 1 eV or more lies 0.75 eV higher.", "The polarisations' onsets lie close together: their spread, from where one reaches 1 per μm to where all do, is 0.04 eV.", "Up to 12 eV, the mean ε₂, smoothed by 0.1 eV, has peaks of 6.5 at 6.4 eV, 4.1 at 7.5 eV and 3.2 at 9.7 eV.", "The remaining notes are on the crystal's structure and ground state.", "Without a U, the gap in r²SCAN of a compound with moments on an open d shell can be several times too narrow."]}, "run_times": {"this_property": ["HSE06 single point with band energies (32 atoms, 18 k-points, bands at 6 k-points, spin-polarised): 71 s on 16 vCPUs (Intel Xeon).", "r²SCAN single point with independent-particle optics (32 atoms, 108 k-points, 175 bands, k·p interpolation between the k-points, spin-polarised): 1.9 min on 16 vCPUs (Intel Xeon).", "r²SCAN single point with independent-particle optics (32 atoms, 108 k-points, 1 k-point for the optics, 66 empty bands, spin-polarised): 77 s on 16 vCPUs (Intel Xeon).", "Together these used 70 vCPU-minutes."]}}